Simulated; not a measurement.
{"formula": "K2Ni2PuS4", "space_group": "C2/m", "property": "electric field gradients and quadrupole couplings", "method": {"name": "r²SCAN", "program": "our DFT code", "known_error": "In our tests on 74 crystals, none a known magnet or with a U, 83 quadrupole couplings lay typically 10% from the measured ones, but small ones can be far off, and in four salts with nearly degenerate d orbitals Fe's Mössbauer splittings were mostly 1.6 to 3 times too large."}, "notes": ["The gradients are for atoms at rest. Vzz is the tensor's principal value of largest size. A coupling is the size of eQVzz/h, for the isotope's tabulated quadrupole moment Q (Stone, IAEA, INDC(NDS)-0833, 2021). A site's number counts its element's sites in the structure's order.", "Spin–orbit coupling is left out, which can move the gradients at and beside Pu. In our tests it moved some heavy elements' by next to nothing, and Bi's in Bi₂Se₃ by over half.", "The gradient at Ni is less sure than the known error says. In our repeats of gradients over 0.3 × 10²¹ V/m² that passed our other checks, our DFT code's and VASP's sizes differed by over a quarter at 17 of 48 sites of Ni and 12 of 44 of Ir, against 4% of all others.", "The gradients are those of the magnetic state, whose order, uneven filling of the orbitals or slight distortion can give a site a gradient or an asymmetry that the structure's symmetry forbids. Where it makes a site's atoms differ, the largest is given. An NQR line leaves out the hyperfine field of that order, which would split it.", "The remaining notes are on the crystal's structure and ground state.", "A partly filled 5f shell has several states in r²SCAN, and a calculation can end in one that is up to 0.1 eV per atom above the lowest, with another gap and another ranking of the magnetic orders. In our tests, r²SCAN's volumes for metals with moments on plutonium ran from 6% too small to 10% too large.", "The ground state's moments on plutonium are the spins alone, without the orbital moments that spin–orbit coupling brings. The real moments on plutonium, and their order, may be quite different, and in many such metals they vanish.", "DFT can miss strong correlation in the 5f bands of plutonium, so the real states at the Fermi level may be quite different.", "r²SCAN can give a metal moments that are too large, or that the real one lacks, and can choose the wrong order."], "caution": "Some of these results are doubtful; see the notes after them.", "structure": {"cell": {"a": 14.364, "b": 3.906, "c": 7.558, "beta": 110.3}, "sites": [["K", "4i", 0.1322, 0, 0.5569], ["Ni", "4i", 0.3148, 0, 0.0126], ["Pu", "2a", 0, 0, 0], ["S", "4i", 0.2026, 0, 0.1649], ["S", "4i", 0.4737, 0, 0.2308]], "relaxed_in": "r²SCAN", "starting_structure": "a calculated one from the Alexandria database"}, "values": {"sites": {"K": {"Vzz_1e21_V_per_m2": -1.2, "asymmetry": 0.28, "Vzz_axis": "at 49° to its shortest bond (to S)", "isotope": "39K", "quadrupole_coupling_size_MHz": 1.75, "highest_NQR_line_MHz": 0.885}, "Ni": {"Vzz_1e21_V_per_m2": 4.34, "asymmetry": 0.14, "isotope": "61Ni", "quadrupole_coupling_size_MHz": 17.0, "highest_NQR_line_MHz": 8.52}, "Pu": {"Vzz_1e21_V_per_m2": null}, "S1": {"Vzz_1e21_V_per_m2": -4.32, "asymmetry": 0.4, "isotope": "33S", "quadrupole_coupling_size_MHz": 7.26, "highest_NQR_line_MHz": 3.72}, "S2": {"Vzz_1e21_V_per_m2": 5.63, "asymmetry": 0.17, "isotope": "33S", "quadrupole_coupling_size_MHz": 9.44, "highest_NQR_line_MHz": 4.74}}}, "ground_state": {"method": "r²SCAN", "program": "our DFT code", "energy_above_hull_meV_per_atom": 33, "magnetic_order": "antiferromagnetic", "kind_of_order_is_decided_in_this_method": false}, "notes_on_the_results": {"notes": ["In 10²¹ V/m², Vzz comes out as +7.52 (asymmetry 0.10) at Pu. That isn't given as a value, since the f shell may be partly filled, and this calculation can't be relied on for which of its orbitals are filled.", "At Ni, S1 and S2, a coarser mesh of k-points may change the gradient by up to a quarter, or by 0.04 × 10²¹ V/m² where it is small.", "The remaining notes are on the crystal's structure and ground state.", "The magnetic order is undecided, since the lowest states are too close to rank with confidence."]}, "run_times": {"this_property": ["Our DFT code, r²SCAN single point with electric field gradients, 2 runs (18 atoms, spin-polarised): 52 s (240 k-points) and 3.4 min (540 k-points) on 16 vCPUs (Intel Xeon)."]}}